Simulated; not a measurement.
{"formula": "MgCdSe2", "space_group": "P-4m2", "property": "point defect", "of": {"defect": "interstitial H"}, "method": {"name": "DD-RSH-CAM supercell at one k-point, with the atoms held where r²SCAN+rVV10 left them after a search in PBEsol, and corrected for its size", "program": "VASP 6.6.1, with our DFT code for the band gap and the permittivities, and pydefect 0.10.1 for the correction", "known_error": "Hydrogen's levels were 0.13 eV from measured ones on average in eight semiconductors."}, "notes": ["Charges from +1 to −1 were calculated, in a supercell of 48 atoms whose images lie 11.3 Å apart. There, at one k-point, VASP relaxed ten defect structures with PBEsol, and then, with r²SCAN+rVV10, the best at each charge that the defect held. A relaxation stops, often at its first step in the second functional, once it is predicted to gain under 4 meV more in the first or 8 meV in the second, and that gain is counted. One that runs out of steps may have up to 50 meV left. The size correction (after Kumagai and Oba) uses a static permittivity of 7.9 to 8.1 by axis.", "VASP then ran DD-RSH-CAM on four of the defect's structures and on the perfect cell, with the atoms held. Those are the states that were stable in r²SCAN or might become so, and the hybrid hasn't tested any other charge. The valence-band top is the perfect cell's highest level, moved by r²SCAN's step from its k-point to the true top, and the gap of 3.2 eV is DD-RSH-CAM's by our DFT code. DD-RSH-CAM's share of exact exchange falls from 100% at short range to 19% at long range, which is the inverse of the crystal's electronic permittivity, and is half way between at 0.4 Å.", "Only a few of its possible places were calculated, so a lower one may have been missed. Only the nearest neighbours are listed, so longer bonds may be left out.", "The remaining notes are on the crystal's structure and ground state.", "The gap in r²SCAN+rVV10 is typically 20 to 30% too narrow, by our tests."], "structure": {"cell": {"a": 4.259, "c": 5.991}, "sites": [["Mg", "1a", 0, 0, 0], ["Cd", "1c", 0.5, 0.5, 0.5], ["Se", "2g", 0, 0.5, 0.2388]], "relaxed_in": "r²SCAN+rVV10", "starting_structure": "a calculated one, made by putting other elements into a structure from the Materials Project or the Crystallography Open Database and relaxing it with the learned potential PET-OMat"}, "values": {"host_band_gap_eV": 3.2, "stable_charges": [1, -1], "transition_levels": [{"charges": "+1/-1", "above_valence_band_eV": 2.32, "below_conduction_band_eV": 0.88}]}, "ground_state": {"method": "r²SCAN+rVV10", "program": "our DFT code", "energy_above_hull_meV_per_atom": 14, "magnetic_order": "none"}, "notes_on_the_results": {"notes": ["As the Fermi level rises through the gap, the defect's charge goes from +1 to −1. (+1/−1) lies 2.32 eV above the valence-band top and 0.88 eV below the conduction-band bottom. It takes more than one electron at once (negative U), and there the charge 0 lies 0.71 eV higher.", "Counting from the valence-band top, the study from r²SCAN+rVV10's energies, in HSE06's gap of 2.5 eV, has (+1/−1) at 1.71 eV. That puts (+1/−1) 0.79 eV below HSE06's conduction-band bottom.", "At a charge of +1, it has 1 Se at 1.49 Å. At a charge of −1, it has 2 Mg at 2.03 Å and 1 Cd at 2.29 Å."]}, "run_times": {"this_property": ["Our DFT code, r²SCAN DFPT permittivity and Born charges with their ground state (4 atoms, 150 k-points, 600-point k-mesh for the field's response in a reduced basis): 76 s on 4 vCPUs (AMD EPYC).", "Our DFT code, RPA@r²SCAN dielectric matrix at one q-point with its ground state (4 atoms, 4 k-points, 975 empty bands, 150 eV screening cutoff): 10 s on 16 vCPUs (Intel Xeon).", "Our DFT code, DD-RSH-CAM single point (4 atoms, 108 k-points): 15 s on 16 vCPUs (AMD EPYC).", "Our DFT code, r²SCAN single point, 2 runs (4 atoms): 3 s (96 k-points) and 7 s (360 k-points) on 4 vCPUs (Intel Xeon).", "Our DFT code, r²SCAN single point with band energies, 3 runs (4 atoms): from 4 s (96 k-points, bands at 3 k-points) to 7 s (96 k-points, bands at 78 k-points) on 4 vCPUs (Intel Xeon), summing to 16 s.", "Our DFT code, HSE06 single point (4 atoms, 108 k-points): 14 s on 16 vCPUs (Intel Xeon).", "Our DFT code, r²SCAN DFPT Γ-point phonons, permittivity and Born charges with their ground state (4 atoms, 150 k-points, 600-point k-mesh for the field's response in a reduced basis): 3.1 min on 4 vCPUs (Intel Xeon).", "pydefect, finite-size charge corrections, 15 runs: 2 to 3 s each on 4 vCPUs, summing to 31 s.", "Its runs, timed or not, include those on the perfect crystal, and the semilocal search for the defect's structures."]}}